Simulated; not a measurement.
{"formula": "CdZn3S4", "space_group": "P-43m", "property": "Pockels effect", "method": {"name": "r²SCAN perturbation theory for χ⁽²⁾, the Raman tensors, the Born charges and the vibrations at Γ, in a clamped cell at 0 K and at low optical frequency", "program": "The DFT code, with our own scripts for combining those by Veithen, Gonze and Ghosez's formula", "known_error": "In our tests on ten bulk crystals with gaps over 1.5 eV in r²SCAN, a main entry was typically 16% from the measured one and 0.6 to 1.3 times it, but three or four times off against films of AlN and GaN, and other entries were rougher."}, "notes": ["r is in Voigt's notation, with x, y and z along a, b and c. Symmetry gives the entries that aren't listed, and all change sign in the inverted crystal.", "Each largest value is over all polarisations of the light and directions of the field. The field's sense, which isn't given, is the one that makes r positive, and its parts' signs follow that.", "A field E changes the refractive index n by −n³rE/2.", "A direction in square brackets is a lattice vector's.", "The remaining notes are on the crystal's structure and ground state.", "The gap in r²SCAN is typically 20 to 30% too narrow, by our tests."], "structure": {"cell": {"a": 5.511}, "sites": [["Cd", "1a", 0, 0, 0], ["Zn", "3c", 0, 0.5, 0.5], ["S", "4e", 0.2625, 0.2625, 0.2625]], "relaxed_in": "r²SCAN", "starting_structure": "a calculated one from the Materials Project"}, "values": {"largest_r_pm_per_V": 2.52, "largest_n3r_pm_per_V": 32.2, "largest_n3r_over_the_permittivity_along_the_field_pm_per_V": 3.66, "of_the_largest_r": {"light_polarised": "along [111]", "field": "along [111]", "electrons_part_pm_per_V": 1.73, "ions_part_pm_per_V": 0.78, "clamped_permittivity_along_the_field": 8.79, "vibrations_that_give_most": [{"frequency_cm-1": 259, "part_pm_per_V": 0.68, "kinetic_energy": "69% on S and 26% on Zn"}, {"frequency_cm-1": 71, "part_pm_per_V": 0.09, "kinetic_energy": "49% on Cd, 35% on Zn and 15% on S"}]}, "r_pm_per_V": {"r41": -2.18}, "electrons_parts_pm_per_V": {"r41": -1.5}, "ions_parts_pm_per_V": {"r41": -0.68}, "refractive_index": 2.338}, "ground_state": {"method": "r²SCAN", "program": "dft", "energy_above_hull_meV_per_atom": 18, "magnetic_order": "none"}, "notes_on_the_results": {"notes": ["The electrons' response keeps r²SCAN's own gap, which is about 2.3 eV on its k-mesh, though a mesh can miss the band edges. The cell is clamped, as above its acoustic resonances, so the part that a piezoelectric strain adds is left out.", "The product n³r is largest for about the same light and field as r.", "The ratio of n³r to the clamped permittivity along the field is largest for about the same light and field as r."]}, "run_times": {"this_property": ["r²SCAN DFPT Raman tensors and χ⁽²⁾ with their ground state (8 atoms, 4×4×4 k-mesh, 6×6×6 k-mesh for the density and further k-points of its own for the field's response): 80 s on 16 vCPUs (AMD EPYC).", "r²SCAN DFPT Γ-point phonons, permittivity and Born charges with their ground state (8 atoms, 5×5×5 k-mesh, further k-points of its own for the field's response): 16 s on 16 vCPUs (AMD EPYC).", "Together these used 26 vCPU-minutes."]}}